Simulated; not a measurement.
{"material": "Rh(111) on ZrO₂(001) (tetragonal zirconia structure)", "family": "metal films on oxides and halides", "design": {"metal": "Rh(111)", "substrate": "t-ZrO2(001)"}, "interface": "Rh(111) on ZrO₂(001) (tetragonal zirconia structure)", "metal_structure": "fcc", "model": "A clean film on a clean face, at 0 K. It is strained to a common cell with at least six of its atoms to a layer, and never to a smaller one or a multiple of that, even where the two lattices match, so it usually meets the face at many different sites. The work of adhesion is the work to part them, or twice the metal's surface energy if that is less. The contact angle follows from it by the Young–Dupré equation.", "method": "r²SCAN+rVV10 with PAW at 450 eV, in the DFT code. The learned potential PET-MAD searched for the face's reconstruction and the film's placing, and DFT relaxed the lowest that it found, with the ceramic's lower half held and the film's outer layers rigid. There is no dipole correction. Each material's crystal and surface energy, and an insulator's band edges, were calculated once beforehand, and aren't among this design's timed runs.", "check_against_measurements": {"summary": "The work of adhesion was compared with published wetting, mostly read at second hand (Harding 1970, Ogino 1973, Li 1992, Gladkikh 2015, and others). Nearly all is of liquid drops, whose works were divided by 0.78, the median ratio of the liquids' measured tensions to the calculated surface energies. On 46 pairs, changes were 0.73 J/m² off, against 0.84 for predicting none, but changes of substrate alone were no better than predicting none, and Fe, Co and Ni on silica came out about 1 J/m² too low. So the least change is supported only for a change of metal. A single contact angle, fitted to all pairs, does better, at 0.60. Pairs that reacted in the laboratory were left out, though some are allowed here, such as Ti on MgO. The angle was not scored, and the height and the barrier are unchecked. Three pairs that were found later, on Y₂O₃ and BaTiO₃, were missed by 0.4 to 0.6 J/m², and leave those figures nearly as they are. Only 16 of the listed crystals were compared, so the rest are unchecked, as are films of Sb, Bi and compounds.", "properties": {"work of adhesion": {"bar": "missed, with an error in a change of 0.73 J/m² where at most 0.45 was allowed, and 73% of signs right where 80% were needed", "least_change_taken_as_resolved": "0.8 J/m²"}}, "failed": {"a work of adhesion's change between two substrates": "an error in a change of 0.68 J/m², against a bar of 0.45 and 0.60 for predicting no change"}}, "work_of_adhesion_J_per_m2": 1.5, "work_to_part_J_per_m2": 1.5, "work_to_part_before_sides_relax_J_per_m2": 1.77, "work_to_part_by_PET_MAD_J_per_m2": 1.02, "given_back_as_sides_relax_J_per_m2": {"film": 0.05, "ceramic": 0.22}, "contact_angle_degrees": 116, "metal_surface_energy_J_per_m2": 2.67, "ceramic_surface_energy_mean_of_both_faces_J_per_m2": 1.67, "first_layer_above_highest_ceramic_atom_angstrom": 1.94, "first_layer_to_nearest_ceramic_atom": {"Rh–O": {"least_angstrom": 2.01, "mean_angstrom": 2.5, "film_atoms": 12, "film_atoms_near_the_least": 6, "near_means_within_angstrom": 0.35}, "Rh–Zr": {"least_angstrom": 2.87, "mean_angstrom": 3.23, "film_atoms": 12, "film_atoms_near_the_least": 6, "near_means_within_angstrom": 0.35}}, "in_the_top_angstrom_of_a_cell_of_the_bare_face": "1 O and 1 Zr", "area_angstrom2": 77.5, "film_principal_strains": [0.0548, -0.015], "angle_as_laid_between_film_shortest_in_plane_bond_and_face_shortest_repeat_degrees": 0.0, "k_mesh": [3, 3, 1], "electron_barrier_with_HSE06_edges_eV": 1.81, "ceramic_HSE06_gap_on_its_mesh_eV": 5.71, "barrier_range_over_the_middle_atoms_eV": 0.3, "barrier_definition": "The bulk's HSE06 conduction edge, lined up on the electrostatic potential at the slab's middle atoms, less the slab's r²SCAN+rVV10 Fermi level. The range is the span of those atoms' line-ups. That span is between single sites of a thin, relaxed slab, and isn't the mean's error. In 173 test designs the innermost atoms alone moved the mean by at most about 0.25 eV.", "bulk_HSE06_and_r2SCAN_edges_seconds_on_16_CPUs": 43, "structure_relaxed_by_PET_MAD": {"cell_angstrom": [[3.593, 7.187, 0.0], [-7.187, 7.187, 0.0], [0.0, 0.0, 29.265]], "elements": ["O", "O", "O", "O", "O", "O", "Zr", "Zr", "Zr", "Zr", "Zr", "Zr", "O", "O", "O", "O", "O", "O", "O", "O", "O", "O", "O", "O", "Zr", "Zr", "Zr", "Zr", "Zr", "Zr", "O", "O", "O", "O", "O", "O", "O", "O", "O", "O", "O", "O", "Zr", "Zr", "Zr", "Zr", "Zr", "Zr", "O", "O", "O", "O", "O", "O", "O", "O", "O", "O", "O", "O", "Zr", "Zr", "Zr", "Zr", "Zr", "Zr", "O", "O", "O", "O", "O", "O", "Rh", "Rh", "Rh", "Rh", "Rh", "Rh", "Rh", "Rh", "Rh", "Rh", "Rh", "Rh", "Rh", "Rh", "Rh", "Rh", "Rh", "Rh", "Rh", "Rh", "Rh", "Rh", "Rh", "Rh", "Rh", "Rh", "Rh", "Rh", "Rh", "Rh", "Rh", "Rh", "Rh", "Rh", "Rh", "Rh", "Rh", "Rh", "Rh", "Rh", "Rh", "Rh", "Rh", "Rh", "Rh", "Rh", "Rh", "Rh"], "positions_angstrom": [[-1.832, 3.592, 5.5], [-1.832, 7.185, 5.5], [-1.832, 10.779, 5.5], [-5.426, 7.185, 5.5], [1.761, 3.592, 5.5], [1.761, 7.185, 5.5], [-0.037, 10.779, 6.444], [-3.631, 7.185, 6.444], [-3.631, 10.779, 6.444], [3.556, 7.185, 6.444], [-0.037, 3.592, 6.444], [-0.037, 7.185, 6.444], [-3.624, 5.389, 7.387], [-3.624, 8.982, 7.387], [-3.624, 12.576, 7.387], [-0.031, 1.795, 7.387], [-0.031, 5.389, 7.387], [-0.031, 8.982, 7.387], [-1.818, 3.592, 8.101], [-1.818, 7.186, 8.101], [-1.818, 10.779, 8.101], [-5.412, 7.186, 8.101], [1.775, 3.592, 8.101], [1.775, 7.186, 8.101], [-1.796, 5.389, 9.085], [-1.796, 8.983, 9.085], [-5.389, 5.389, 9.085], [-5.389, 8.983, 9.085], [1.798, 5.389, 9.085], [-1.796, 1.796, 9.085], [-3.594, 5.39, 10.118], [-3.594, 8.984, 10.118], [-3.594, 12.577, 10.118], [0.0, 1.797, 10.118], [-0.0, 5.39, 10.118], [0.0, 8.984, 10.118], [-1.801, 3.59, 10.729], [-1.797, 7.177, 10.746], [-1.807, 10.777, 10.75], [-5.394, 7.181, 10.813], [1.794, 3.584, 10.754], [1.799, 7.185, 10.757], [0.004, 10.777, 11.711], [-3.566, 7.162, 11.725], [-3.591, 10.747, 11.734], [-3.601, 14.337, 11.742], [0.0, 3.534, 11.718], [0.007, 7.153, 11.709], [-3.692, 5.392, 12.756], [-3.628, 8.938, 12.739], [-3.723, 12.559, 12.744], [-0.09, 1.745, 12.76], [-0.073, 5.352, 12.713], [-0.098, 8.962, 12.712], [-1.905, 3.567, 13.34], [-1.863, 7.15, 13.442], [-1.903, 10.788, 13.414], [-5.524, 7.164, 13.644], [1.702, 3.522, 13.416], [1.653, 7.158, 13.45], [-1.811, 5.337, 14.319], [-1.904, 8.978, 14.32], [-1.82, 12.517, 14.472], [-5.539, 8.992, 14.495], [1.755, 5.333, 14.322], [1.645, 8.977, 14.318], [-3.557, 5.144, 15.329], [-3.646, 9.187, 15.302], [-3.692, 12.343, 15.321], [-0.222, 2.042, 15.322], [-0.036, 5.1, 15.25], [-0.123, 9.212, 15.262], [-1.969, 16.643, 17.376], [-0.548, 14.308, 17.35], [0.899, 11.961, 17.214], [-4.62, 16.668, 17.232], [-3.193, 14.326, 17.354], [-1.74, 11.892, 17.363], [-0.194, 9.47, 17.286], [-5.879, 14.31, 17.301], [-0.817, 19.13, 17.24], [0.651, 16.671, 17.229], [2.153, 14.306, 17.297], [-3.561, 19.189, 17.268], [-2.175, 18.343, 19.385], [-0.653, 15.858, 19.476], [0.854, 13.47, 19.458], [-4.88, 18.309, 19.348], [-3.341, 15.892, 19.476], [-1.855, 13.463, 19.466], [-0.349, 11.042, 19.441], [-6.027, 15.921, 19.416], [-4.556, 13.491, 19.461], [-3.062, 11.051, 19.437], [2.026, 15.9, 19.414], [-3.647, 20.687, 19.46], [-2.291, 19.853, 21.578], [-0.794, 17.457, 21.578], [0.704, 15.062, 21.578], [2.201, 12.666, 21.578], [-3.489, 17.457, 21.578], [-1.992, 15.062, 21.578], [-0.494, 12.666, 21.578], [1.003, 10.27, 21.578], [-4.687, 15.062, 21.578], [-3.189, 12.666, 21.578], [-1.692, 10.27, 21.578], [-0.195, 7.875, 21.578], [-2.091, 16.659, 23.765], [-0.594, 14.263, 23.765], [0.903, 11.867, 23.765], [-4.786, 16.659, 23.765], [-3.289, 14.263, 23.765], [-1.792, 11.867, 23.765], [-0.295, 9.472, 23.765], [-5.984, 14.263, 23.765], [-0.894, 19.054, 23.765], [0.604, 16.659, 23.765], [2.101, 14.263, 23.765], [-3.589, 19.054, 23.765]]}, "structure_relaxed_by_DFT": {"cell_angstrom": [[3.593, 7.187, 0.0], [-7.187, 7.187, 0.0], [0.0, 0.0, 29.265]], "elements": ["O", "O", "O", "O", "O", "O", "Zr", "Zr", "Zr", "Zr", "Zr", "Zr", "O", "O", "O", "O", "O", "O", "O", "O", "O", "O", "O", "O", "Zr", "Zr", "Zr", "Zr", "Zr", "Zr", "O", "O", "O", "O", "O", "O", "O", "O", "O", "O", "O", "O", "Zr", "Zr", "Zr", "Zr", "Zr", "Zr", "O", "O", "O", "O", "O", "O", "O", "O", "O", "O", "O", "O", "Zr", "Zr", "Zr", "Zr", "Zr", "Zr", "O", "O", "O", "O", "O", "O", "Rh", "Rh", "Rh", "Rh", "Rh", "Rh", "Rh", "Rh", "Rh", "Rh", "Rh", "Rh", "Rh", "Rh", "Rh", "Rh", "Rh", "Rh", "Rh", "Rh", "Rh", "Rh", "Rh", "Rh", "Rh", "Rh", "Rh", "Rh", "Rh", "Rh", "Rh", "Rh", "Rh", "Rh", "Rh", "Rh", "Rh", "Rh", "Rh", "Rh", "Rh", "Rh", "Rh", "Rh", "Rh", "Rh", "Rh", "Rh"], "positions_angstrom": [[-1.832, 3.592, 5.5], [-1.832, 7.185, 5.5], [-1.832, 10.779, 5.5], [-5.426, 7.185, 5.5], [1.761, 3.592, 5.5], [1.761, 7.185, 5.5], [-0.037, 10.779, 6.444], [-3.631, 7.185, 6.444], [-3.631, 10.779, 6.444], [3.556, 7.185, 6.444], [-0.037, 3.592, 6.444], [-0.037, 7.185, 6.444], [-3.624, 5.389, 7.387], [-3.624, 8.982, 7.387], [-3.624, 12.576, 7.387], [-0.031, 1.795, 7.387], [-0.031, 5.389, 7.387], [-0.031, 8.982, 7.387], [-1.818, 3.592, 8.101], [-1.818, 7.186, 8.101], [-1.818, 10.779, 8.101], [-5.412, 7.186, 8.101], [1.775, 3.592, 8.101], [1.775, 7.186, 8.101], [-1.796, 5.389, 9.085], [-1.796, 8.983, 9.085], [-5.389, 5.389, 9.085], [-5.389, 8.983, 9.085], [1.798, 5.389, 9.085], [-1.796, 1.796, 9.085], [-3.594, 5.39, 10.118], [-3.594, 8.984, 10.118], [-3.594, 12.577, 10.118], [0.0, 1.797, 10.118], [0.0, 5.39, 10.118], [0.0, 8.984, 10.118], [-1.801, 3.593, 10.702], [-1.798, 7.179, 10.719], [-1.804, 10.784, 10.718], [-5.393, 7.184, 10.768], [1.795, 3.585, 10.721], [1.8, 7.188, 10.726], [-0.001, 10.802, 11.723], [-3.576, 7.183, 11.724], [-3.596, 10.768, 11.741], [-3.601, 14.358, 11.739], [-0.004, 3.556, 11.724], [0.003, 7.176, 11.716], [-3.643, 5.414, 12.727], [-3.579, 8.952, 12.709], [-3.684, 12.582, 12.717], [-0.05, 1.762, 12.731], [-0.02, 5.373, 12.692], [-0.054, 8.981, 12.689], [-1.85, 3.589, 13.31], [-1.791, 7.169, 13.414], [-1.857, 10.806, 13.367], [-5.467, 7.177, 13.579], [1.763, 3.538, 13.374], [1.698, 7.178, 13.425], [-1.763, 5.36, 14.315], [-1.861, 8.993, 14.302], [-1.783, 12.532, 14.444], [-5.504, 9.0, 14.458], [1.781, 5.35, 14.31], [1.679, 8.997, 14.304], [-3.513, 5.117, 15.254], [-3.612, 9.19, 15.236], [-3.661, 12.321, 15.259], [-0.185, 2.063, 15.269], [0.004, 4.978, 15.202], [-0.089, 9.343, 15.205], [-1.973, 16.674, 17.289], [-0.55, 14.298, 17.237], [0.898, 11.989, 17.146], [-4.631, 16.653, 17.152], [-3.203, 14.328, 17.244], [-1.735, 11.896, 17.272], [-0.189, 9.484, 17.212], [-5.894, 14.322, 17.217], [-0.819, 19.133, 17.15], [0.66, 16.683, 17.154], [2.16, 14.318, 17.212], [-3.557, 19.173, 17.206], [-2.175, 18.333, 19.317], [-0.66, 15.868, 19.388], [0.848, 13.482, 19.37], [-4.884, 18.302, 19.281], [-3.34, 15.886, 19.395], [-1.862, 13.482, 19.38], [-0.358, 11.062, 19.363], [-6.028, 15.911, 19.337], [-4.562, 13.487, 19.364], [-3.063, 11.062, 19.357], [2.022, 15.897, 19.33], [-3.65, 20.685, 19.367], [-2.299, 19.857, 21.481], [-0.802, 17.461, 21.481], [0.695, 15.065, 21.481], [2.193, 12.67, 21.481], [-3.497, 17.461, 21.481], [-2.0, 15.065, 21.481], [-0.502, 12.67, 21.481], [0.995, 10.274, 21.481], [-4.695, 15.065, 21.481], [-3.198, 12.67, 21.481], [-1.7, 10.274, 21.481], [-0.203, 7.878, 21.481], [-2.1, 16.662, 23.668], [-0.602, 14.267, 23.668], [0.895, 11.871, 23.668], [-4.795, 16.662, 23.668], [-3.298, 14.267, 23.668], [-1.8, 11.871, 23.668], [-0.303, 9.476, 23.668], [-5.993, 14.267, 23.668], [-0.902, 19.058, 23.668], [0.596, 16.662, 23.668], [2.093, 14.267, 23.668], [-3.597, 19.058, 23.668]]}, "run_times": ["search of a film's placings with PET-MAD (120 atoms): 120 s on 16 vCPUs (AMD EPYC).", "r²SCAN+rVV10 relaxation of a slab, 5 runs (48 to 120 atoms): 58 to 257 s each on 16 vCPUs (AMD EPYC, Intel Xeon).", "r²SCAN+rVV10 levels of a slab (120 atoms): 100 s on 16 vCPUs (AMD EPYC)."]}